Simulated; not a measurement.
{"property": "capture of carriers at a defect's level", "host": "diamond", "formula": "C", "space_group": "Fd-3m", "defect": "As on a site of C next to an interstitial C", "symbol": "As_C–C_i", "level": "(+1/0)", "series": ["Capture at the levels of As_C–C_i in diamond", "Capture at the (+1/0) level of As_C in diamond, alone and with a neighbouring defect", "Capture at the (+1/0) level of C_i in diamond, alone and with a neighbouring defect"], "method": "Every value is calculated by DFT, and not measured, in our plane-wave PAW DFT code. Each is under its method's name: the screened hybrid HSE06; DD-r²SCAN, which is r²SCAN with a share of 1/ε∞ = 0.173 of unscreened exact exchange; the middle-range hybrid HISS; or plain r²SCAN, whose gap is too narrow. The cell has 216 sites, on r²SCAN's lattice, with a shifted 2×2×2 k-mesh and smooth cutoffs centred on 390 eV (HSE06, DD-r²SCAN, HISS and r²SCAN). Each charge's start came from a search of many sites, shapes and spins in r²SCAN and HSE06, on an earlier build, or from further HSE06 relaxations that bettered it. HSE06 relaxed those starts. To find two states that a downhill path joins, one charge's structure is then given the other charge and relaxed. Each method relaxed both states at those spins, and followed each along the line through the minima, with closed shells kept unpolarised. Lower electronic states were searched for at both minima's structures, and not at the other points. The points take a looser SCF tolerance than the default, which moved a test's energy by under 0.2 meV. Where the carrier leaves its orbital on the defect, the difference of the two curves is extended as a straight line. Levels have Kumagai and Oba's correction (Phys. Rev. B 89, 195205), and count from that method's own band edges. Cross-sections follow Alkauskas, Yan and Van de Walle (Phys. Rev. B 90, 075202), on each method's anharmonic curves. All take HSE06's electron–phonon coupling with the bands within 26 meV of the edge, uncorrected for the cell's charge, and a point charge's Sommerfeld factor at HSE06's harmonic mean mass. That analysis is by our own code. There is no spin–orbit coupling, dispersion term, vibrational entropy or narrowing of the gap by vibrations.", "lab_check": {"result": "This kind missed most of the marks that were set before it was compared with measurements. Only its levels passed. The figures are HSE06's, mostly for Si, Ge and GaN, and no gate oxide or silicon nitride was checked.", "levels": "Passed in HSE06 and DD-r²SCAN, and missed in the other two. 55 of 57 were found, and missed by 0.13 eV on average (10% of the gap), and by up to 0.67. DD-r²SCAN's missed by 0.13, HISS's by 0.18 and r²SCAN's by 0.28. Differences within a host missed by 0.14 eV, which is 90% of their mean size, though those over 0.2 eV had the right sign in 93% of pairs. The only three in oxides (Ga₂O₃ and ZnO) were all about 0.4 eV too shallow (34 to 71% of their depth). HSE06's gaps of GaN and AlN are 8% too narrow, and the other hybrids' 5 to 16% too wide. Oxides' gaps may be further off.", "relaxation_energies": "Missed. 20 were too large by 0.17 eV on average (53% of the measured mean), as an offset and not a factor, and the other hybrids' were larger still. In GaN about 0.07 eV of that comes from how the measured ones are defined. Changes within a host were good to 28%, and those over 0.1 eV had the right sign in 96% of pairs. Ten phonon energies were 37% too low, largely as they leave out the ions beyond the cell.", "light": "Missed. All 16 energies were too low, by 0.45 eV on average (17%; DD-r²SCAN's missed by 12% and HISS's by 11%) and by up to 1.3 in ZnO, though changes over 0.2 eV within a host all had the right sign. Ten widths in GaN were within 11% on average, but their order was unreliable.", "cross_sections": "Missed badly. 30 of 44 got a value. The 16 that release under three times their relaxation energy were off by a median factor of 10, and by up to 10⁵. The other 14 were off by a median factor of about 6,000, and by up to 10¹⁰ or more, nearly all too low, as were all 7 at attractive centres.", "barriers": "Missed. The cross-sections' own had a value for only 11, which missed by 0.02 eV on average, or as much as their size. Of the 16 classical barriers on the curves, 8 were under 0.1 eV, and the rest were 0.12 to 2.3 eV. So a high barrier or a small cross-section here doesn't show that the real capture is slow."}, "known_error": "A random sample, of 69 levels of 25 defects, was repeated in HSE06 in a cell about twice as large, at one k-point. In gaps over 2 eV the levels moved by 0.3% of the gap on average, the relaxation energies by 1.5% of their mean and the barriers by 5% of theirs. In narrower gaps those were 1.3%, 7% and 27%, the last mostly in a few cases. Cross-sections typically moved under twofold, but at worst by over 10⁵ (in Ge). By the later, fuller set of those repeats, about one in nine distances between the minima, and one in seven Huang–Rhys factors, moved by 10% or more. Searching 26 crossings in all coordinates changed their barriers by about 20% of their mean, and lowered 5 by over 0.1 eV. In a small cell, VASP's HSE06 repeated 172 sums of the two relaxation energies to 0.3% of their mean in the wider gaps, and to 0.5% in the narrower. In one more it ended in another electronic state, and was 55% higher. A barrier that rests on an extended curve is rough. Searching 61 defects again, with three times the random moves, found a lower state at 7 of their 183 stable charges (4%).", "definitions": "Q is the mass-weighted distance along the straight line from the higher charge's minimum (x = 0) to the lower's (x = 1). A charge's relaxation energy is its energy at the other's structure above its own minimum. Its phonon energy is from the cell's curvature along Q about that minimum, and its Huang–Rhys factor counts the phonons in its relaxation. A barrier on the curves is the least classical energy at which the two states meet, with the carrier at its band's edge. Tunnelling or a crossing off the line can make a real activation energy far lower, and a repulsive centre's field adds to it. Marcus's is (released − λ)²/4λ, for the mean relaxation energy λ, where the two are within twofold. A capture is inverted if it releases more than the final charge's relaxation energy. Light's energies are vertical ones, between the level and that band's edge. They're given where they lie in the gap and both charges keep the carrier on the defect, and don't show that it glows. A width is at half height, for a Gaussian. It takes one vibration along the line for all those in the cell, and so is narrower than they would give wherever soft and stiff ones both take part. A cross-section is for direct capture by many phonons alone, into one final structure, and is the coefficient over √(3kT/m), with the density-of-states mass. It leaves out capture through excited or hydrogen-like states, other vibrations, Auger capture and light, so a real one can be far larger. The carrier is taken to be in its band, though many oxides trap holes by themselves. A host's atom between the sites, with an empty site beside it, has sometimes just swung aside by about 1 Å, with its bonds whole. A small v is a vacancy.", "notes_with_values_in_HSE06_unless_they_name_another_method": ["Some of these results are doubtful; see the notes after them."], "band_gap_eV": {"HSE06": 5.29, "DD-r²SCAN": 5.59, "HISS": 6.02, "r²SCAN": 4.36}, "level_above_valence_band_eV": {"HSE06": 1.35, "DD-r²SCAN": 1.57, "HISS": 1.78, "r²SCAN": 0.93}, "distance_between_the_minima_u½Å": {"HSE06": 1.62, "DD-r²SCAN": 1.68, "HISS": 1.76, "r²SCAN": 1.59}, "longest_move_of_an_atom_Å": {"HSE06": 0.18, "DD-r²SCAN": 0.19, "HISS": 0.2, "r²SCAN": 0.18}, "states": [{"charge": 1, "net_spin_μB": 0, "structure_in_HSE06": "One As lies on a 4-fold site of C, with 4 C at 1.78 to 1.81 Å. One C lies 0.67 Å from a 4-fold site of C, with 3 C at 1.31 to 1.39 Å. Those two atoms are 2.58 Å apart. Of the host's other atoms, these have drawn apart: C–C from 1.54 to 2.31 Å and C–C from 1.54 to 2.17 Å.", "relaxation_energy_eV": {"HSE06": 0.3, "DD-r²SCAN": 0.64, "HISS": 0.72, "r²SCAN": 0.39}, "phonon_energy_meV": {"HSE06": 43, "DD-r²SCAN": 44, "HISS": 44, "r²SCAN": 43}, "Huang_Rhys_factor": {"HSE06": 6.9, "DD-r²SCAN": 15.0, "HISS": 16.0, "r²SCAN": 9.1}}, {"charge": 0, "net_spin_μB": 1, "structure_in_HSE06": "One As lies on a 4-fold site of C, with 5 C at 1.79 to 2.01 Å. One C lies 0.68 Å from a 4-fold site of C, with 3 C at 1.33 to 1.40 Å. Those two atoms are 2.41 Å apart. Of the host's other atoms, these have drawn apart: C–C from 1.54 to 2.39 Å and C–C from 1.54 to 2.16 Å.", "relaxation_energy_eV": {"HSE06": 0.79, "DD-r²SCAN": 0.83, "HISS": 0.91, "r²SCAN": 0.75}, "phonon_energy_meV": {"HSE06": 60, "DD-r²SCAN": 60, "HISS": 61, "r²SCAN": 59}, "Huang_Rhys_factor": {"HSE06": 13.0, "DD-r²SCAN": 14.0, "HISS": 15.0, "r²SCAN": 13.0}}], "electron_capture": {"reaction": "As_C–C_i(+1) + e⁻ → As_C–C_i(0)", "centre": "attractive", "energy_released_eV": {"HSE06": 3.94, "DD-r²SCAN": 4.01, "HISS": 4.24, "r²SCAN": 3.43}, "barrier_rests_on_an_extended_curve_in": "HSE06, DD-r²SCAN, HISS and r²SCAN", "barrier_on_the_curves_eV": {"HSE06": "over 2.5", "DD-r²SCAN": "over 2.5", "HISS": "over 2.5", "r²SCAN": "over 2.5"}, "Marcus's_barrier_eV": {"DD-r²SCAN": "over 2.5", "HISS": "over 2.5", "r²SCAN": "over 2.5"}, "emitted_light_eV": {"HSE06": 3.16, "DD-r²SCAN": 3.18, "HISS": 3.32, "r²SCAN": 2.68}, "its_width_at_0_K_eV": {"HSE06": 0.42, "DD-r²SCAN": 0.43, "HISS": 0.44, "r²SCAN": 0.41}, "absorbed_light_that_frees_the_carrier_eV": {"HSE06": 4.24, "DD-r²SCAN": 4.65, "HISS": 4.96, "r²SCAN": 3.82}, "doubts_on_the_cross_section": "In HSE06 the capture releases over three times its relaxation energy, where one vibration gives far too little, and other routes usually take over. An attractive centre often captures much faster through its hydrogen-like states.", "direct_multiphonon_cross_section_at_300_K_cm²": {"HSE06": "under 1e-24", "DD-r²SCAN": "under 1e-24", "HISS": "under 1e-24", "r²SCAN": "under 1e-24"}, "in_HSE06": {"coupling_eV_per_u½Å": 0.065, "coupling_taken_at": "As_C–C_i(+1)", "Sommerfeld_factor_at_300_K": 17.0}}, "hole_capture": {"reaction": "As_C–C_i(0) + h⁺ → As_C–C_i(+1)", "centre": "neutral", "energy_released_eV": {"HSE06": 1.35, "DD-r²SCAN": 1.57, "HISS": 1.78, "r²SCAN": 0.93}, "barrier_rests_on_an_extended_curve_in": "HSE06, DD-r²SCAN and r²SCAN", "barrier_on_the_curves_eV": {"DD-r²SCAN": "0.6 to over 2.5, by where the extension begins", "HISS": "not found, as the level stops moving"}, "Marcus's_barrier_eV": {"DD-r²SCAN": 0.24, "HISS": 0.29, "r²SCAN": 0.06}, "emitted_light_eV": {"HSE06": 1.05, "DD-r²SCAN": 0.93, "HISS": 1.06, "r²SCAN": 0.54}, "its_width_at_0_K_eV": {"DD-r²SCAN": 0.32, "HISS": 0.35}, "absorbed_light_that_frees_the_carrier_eV": {"HSE06": 2.14, "DD-r²SCAN": 2.41, "HISS": 2.7, "r²SCAN": 1.68}, "doubts_on_the_cross_section": "In HSE06 the capture releases over three times its relaxation energy, where one vibration gives far too little, and other routes usually take over.", "direct_multiphonon_cross_section_at_300_K_cm²": {"HSE06": 2.3e-17, "r²SCAN": 3e-15}, "in_HSE06": {"coupling_eV_per_u½Å": 0.064, "coupling_taken_at": "As_C–C_i(+1)", "Sommerfeld_factor_at_300_K": 1.0, "coefficient_at_300_K_cm³_per_s": 3.5e-10, "cross_section_cm²": {"150 K": 1.8e-17, "450 K": 4.2e-17}, "its_activation_energy_near_300_K_eV": 0.03}}, "agreement_between_methods": {"the_level_lies": {"in the gap's lower half": "HSE06, DD-r²SCAN, HISS and r²SCAN"}, "the_lower_barrier_on_the_curves_is": {"the hole's": "HSE06 and r²SCAN"}, "the_electron's_capture_is": {"inverted": "HSE06, DD-r²SCAN, HISS and r²SCAN"}, "the_hole's_capture_is": {"inverted": "HSE06, DD-r²SCAN, HISS and r²SCAN"}, "range_of_λ_among_the_hybrids_as_percent_of_its_mean": 39}, "atoms_in_HSE06": {"orbital_that_takes_the_carrier": "By Löwdin's projections at x = 0.5 and one k-point, which can make like atoms differ, it has 49% on C2 (mostly p), 10% on C4 (mostly p) and 8% on C7 (mostly p), and 3% on the half of the atoms that is furthest from the defect.", "bonds_and_near_distances_that_change_most_Å_from_+1_to_0": ["C2–As1 2.346 → 2.008", "C7–As1 1.813 → 1.910", "C9–C4 1.469 → 1.447", "C10–C4 1.469 → 1.447", "C1–C2 1.310 → 1.331", "C8–C2 1.427 → 1.446"], "columns": "atom | place at x = 0, in Å from the defect's middle | move to x = 1, in Å | moments at x = 0 and 1, in μB", "nearest_atoms": ["As1 | 0.88 -0.34 0.88 | -0.11 -0.04 -0.11 | -0.05 0.01", "C1 | -0.88 0.34 -0.88 | 0.03 0.01 0.03 | 0.42 0.47", "C2 | -0.72 -0.95 -0.72 | 0.13 0.02 0.13 | -0.36 0.05", "C3 | -1.80 0.78 -1.80 | 0.02 -0.01 0.02 | 0.03 0.05", "C4 | -0.01 0.97 -0.01 | 0.00 0.09 0.00 | -0.03 0.04", "C5 | 1.98 -1.37 -0.07 | 0.02 -0.01 0.00 | -0.01 0.00", "C6 | -0.07 -1.37 1.98 | 0.00 -0.01 0.02 | -0.01 0.00", "C7 | 1.95 0.67 1.95 | -0.03 -0.03 -0.03 | -0.02 0.00", "C8 | 0.15 -1.44 -1.74 | 0.00 0.00 0.01 | 0.00 0.04", "C9 | -0.85 1.60 1.01 | 0.00 0.03 0.00 | 0.02 0.03", "C10 | 1.01 1.60 -0.85 | 0.00 0.03 0.00 | 0.02 0.03"]}, "curves_in_HSE06": {"columns": "x | Q in u½Å | the cell's energy in eV above its own minimum, of As_C–C_i(+1) | of As_C–C_i(0). Brackets mark a point that the curve leaves out, as one charge's electrons are changing their state there or before it, and a dash one that wasn't obtained.", "points": ["-2.06 | -3.35 | 2.628 | (4.758)", "-1.55 | -2.51 | 1.420 | 3.462", "-1.02 | -1.66 | 0.604 | 2.403", "-0.49 | -0.80 | 0.138 | 1.501", "0.00 | 0.00 | 0.000 | 0.789", "0.25 | 0.41 | 0.036 | 0.483", "0.50 | 0.81 | 0.146 | 0.234", "0.75 | 1.22 | 0.326 | 0.064", "1.00 | 1.62 | (0.296) | 0.000", "1.38 | 2.24 | (0.546) | 0.187", "1.66 | 2.70 | (1.047) | 0.642", "1.93 | 3.14 | (1.898) | 1.447", "2.19 | 3.56 | (3.154) | 2.656"]}, "host_crystal": {"primitive_cell_Å": ["0.0000 1.7799 -1.7799", "-1.7799 -1.7799 0.0000", "0.0000 1.7799 1.7799"], "supercell_matrix": [[-3, 0, 3], [-3, 0, -3], [-3, -6, -3]], "nearest_image_Å": 10.7, "means_over_directions_in_r²SCAN": {"optical_permittivity": 5.78, "static_permittivity": 5.78}, "masses_of_one_band_and_valley_in_HSE06": {"electron": {"density_of_states": 0.48, "harmonic_mean": 0.37}, "hole": {"density_of_states": 0.61, "harmonic_mean": 0.33}}}, "notes_on_the_results": {"notes_with_values_in_HSE06_unless_they_name_another_method": ["In the search for starts As_C–C_i(+1) had another spin within 0.1 eV, so its spin is undecided.", "As_C–C_i(+1) has opposed moments, and may be a broken-symmetry stand-in for its true spin state.", "When the lowest As_C–C_i(0) was given a hole, it relaxed to a state 0.12 eV above the lowest As_C–C_i(+1).", "In HSE06 and r²SCAN the carrier changes its orbital on the defect between the minima. The curves keep to one orbital, so barriers beyond that change are less sure.", "In DD-r²SCAN the range of the hole's barrier includes an extension from a point at which two orbitals seem to mix, which tends to be too high.", "In HISS the level stops moving along the line before it reaches the valence band. An excited state, which an extended curve may follow, or other motions could still take it there, so this doesn't show that holes are captured slowly."]}, "run_times": ["HSE06 relaxation and search for lower electronic states in our DFT code, 4 runs (217 atoms): 27 to 35 s each on one H100.", "HSE06 in our DFT code: both charges' relaxations, the points of both curves, and the searches for lower electronic states (217 atoms): 220 s on one H100.", "HSE06 relaxation of the perfect supercell, and band edges in the primitive cell, in our DFT code (216 atoms): 9 s on one H200.", "HSE06 electron–phonon couplings with the band edges in our DFT code (217 atoms): 133 s on one H100.", "DD-r²SCAN in our DFT code: both charges' relaxations, the points of both curves, and the searches for lower electronic states (217 atoms): 292 s on one H100.", "DD-r²SCAN relaxation of the perfect supercell, and band edges in the primitive cell, in our DFT code (216 atoms): 15 s on one H200.", "HISS in our DFT code: both charges' relaxations, the points of both curves, and the searches for lower electronic states (217 atoms): 301 s on one H100.", "HISS relaxation of the perfect supercell, and band edges in the primitive cell, in our DFT code (216 atoms): 27 s on one H200.", "r²SCAN in our DFT code: both charges' relaxations, the points of both curves, and the searches for lower electronic states (217 atoms): 1,601 s on 32 vCPUs (AMD EPYC 9755).", "r²SCAN relaxation of the perfect supercell, and band edges in the primitive cell, in our DFT code (216 atoms): 27 s on 32 vCPUs (Intel Xeon)."]}